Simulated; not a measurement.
{"formula": "Ca2Pt3AlSi4", "space_group": "P-4m2", "property": "electric field gradients and quadrupole couplings", "method": {"name": "r²SCAN", "program": "dft", "known_error": "These runs use's own PAW data, which differ from the ground state's."}, "notes": ["The gradients are for atoms at rest. Vzz is the tensor's principal value of largest size. A coupling is the size of eQVzz/h, for the isotope's tabulated quadrupole moment Q (Stone, IAEA, INDC(NDS)-0833, 2021). A site's number counts its element's sites in the structure's order.", "Spin–orbit coupling is left out, which can move the gradients at and beside Pt. In our tests it moved some heavy elements' by next to nothing, and Bi's in Bi₂Se₃ by over half."], "caution": "Some of these results are doubtful; see the notes after them.", "values": {"sites": {"Ca": {"Vzz_1e21_V_per_m2": 1.54, "asymmetry": 0.16, "isotope": "43Ca", "quadrupole_coupling_size_MHz": 1.52, "highest_NQR_line_MHz": 0.325}, "Pt1": {"Vzz_1e21_V_per_m2": -8.62, "asymmetry": 0.0, "Vzz_axis": "along c"}, "Pt2": {"Vzz_1e21_V_per_m2": -8.6, "asymmetry": 0.01, "Vzz_axis": "along c (towards a neighbouring Si)"}, "Al": {"Vzz_1e21_V_per_m2": -1.74, "asymmetry": 0.0, "isotope": "27Al", "quadrupole_coupling_size_MHz": 6.18, "highest_NQR_line_MHz": 1.86}, "Si1": {"Vzz_1e21_V_per_m2": -2.5, "asymmetry": 0.0}, "Si2": {"Vzz_1e21_V_per_m2": -1.97, "asymmetry": 0.0}, "Si3": {"Vzz_1e21_V_per_m2": 0.85, "asymmetry": 0.03}}}, "structure": {"cell": {"a": 4.106, "c": 10.365}, "sites": [["Ca", "2g", 0, 0.5, 0.2528], ["Pt", "1a", 0, 0, 0], ["Pt", "2g", 0, 0.5, 0.6241], ["Al", "1b", 0.5, 0.5, 0], ["Si", "1c", 0.5, 0.5, 0.5], ["Si", "1d", 0, 0, 0.5], ["Si", "2g", 0, 0.5, 0.8561]], "relaxed_in": "r²SCAN", "starting_structure": "a calculated one from the Alexandria database"}, "ground_state": {"method": "r²SCAN", "program": "dft", "energy_above_hull_meV_per_atom": 20, "magnetic_order": "none"}, "notes_on_the_results": {"notes": ["At Pt1, a coarser mesh of k-points changes the gradient by 6%.", "By Löwdin's projections in the DFT code, Pt1's d orbitals hold 9.01 electrons, and dxy + dx²−y² − (dxz + dyz)/2 − dz² is +0.02, with z along the axis of Vzz; Pt2's d orbitals hold 8.96 electrons, and dxy + dx²−y² − (dxz + dyz)/2 − dz² is −0.02, with z along the axis of Vzz. These counts move charge from anions to cations, so they compare only between sites with like neighbours, and to about 0.03 electron. A positive imbalance makes Vzz more positive, but uneven p orbitals, which aren't counted, often outweigh it.", "The gradient at Pt1 and Pt2 is what is left of large parts that cancel.", "At Ca, Al, Si1, Si2 and Si3, a coarser mesh of k-points may change the gradient by up to a quarter, or by 0.04 × 10²¹ V/m² where it is small.", "We haven't compared a gradient at Pt1 and Pt2 with measurement, so the known error doesn't cover it."]}, "run_times": {"this_property": ["r²SCAN single point with electric field gradients (10 atoms, 2,250 k-points): 4.3 min on 4 vCPUs (Intel Xeon).", "r²SCAN single point with electric field gradients on a coarser k-mesh as a check (10 atoms, 1,024 k-points): 73 s on 4 vCPUs (Intel Xeon).", "r²SCAN single point (10 atoms, 486 k-points): 19 s on 4 vCPUs (AMD EPYC).", "Together these used 23 vCPU-minutes."]}}